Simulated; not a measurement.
{"formula": "RbTlCu2I4", "space_group": "I222", "property": "Bader charges", "method": {"name": "r²SCAN+rVV10, with Bader's analysis of the density", "program": "our DFT code", "known_error": "In our tests on over 100 crystals, our DFT code's and VASP's mean charges of an element differed by 0.01 e in the median, and by about 0.3 e at most, in perchlorates, where our DFT code's match a calculation with all the electrons."}, "notes": ["A Bader charge is not an oxidation state: in a salt it's usually smaller, and in an alloy it also counts how the atoms share the space.", "Our own script averages the atoms' charges, and gives any maximum of the density on a bond between two like atoms of a non-metal or metalloid to those atoms.", "The values leave out spin–orbit coupling.", "The remaining notes are on the crystal's structure and ground state.", "r²SCAN binds monovalent Cu in halides too weakly against divalent Cu and the metal, by 0.3 to 0.5 eV for each Cu atom in our tests against measurement. So it makes the real CuCl, CuBr and CuI unstable, and halides with less Cu too stable.", "r²SCAN+rVV10 puts Cu's and Ag's filled d levels too high, so such a compound's gap is typically 1 to 2 eV too narrow, and can close.", "With spin–orbit coupling a gap in r²SCAN+rVV10 is usually too narrow, so it needn't be nearer the real one than the gap without."], "values": {"mean_charges_e": {"Rb": 0.82, "Tl": 0.61, "Cu": 0.3, "I": -0.51}, "mean_basin_volumes_Å3": {"Rb": 27.7, "Tl": 33.0, "Cu": 19.4, "I": 46.8}}, "structure": {"cell": {"a": 8.316, "b": 8.515, "c": 8.254}, "sites": [["Rb", "2a", 0, 0, 0], ["Tl", "2c", 0, 0, 0.5], ["Cu", "4j", 0, 0.5, 0.1534], ["I", "8k", 0.2029, 0.3052, 0.7797]], "relaxed_in": "r²SCAN+rVV10", "starting_structure": "a calculated one from the Alexandria database"}, "ground_state": {"method": "r²SCAN+rVV10", "program": "our DFT code", "energy_above_hull_meV_per_atom": 86, "magnetic_order": "none"}, "run_times": {"this_property": ["Our DFT code, r²SCAN+rVV10 single point with Bader charges (8 atoms, 5×5×5 k-mesh): 52 s on 4 vCPUs (Intel Xeon)."]}}